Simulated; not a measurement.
{"formula": "Ta2V2C3", "space_group": "C2/m", "property": "orbital make-up of the electronic states", "method": {"name": "r²SCAN, with Löwdin's projections of the states", "program": "our DFT code", "known_error": "In our tests on 61 crystals, our DFT code and VASP agreed within 0.05 eV on a centre and 1 point on a share nine times in ten, but another choice of orbitals often changes a share by 10 to 60% of itself, and typically moves a centre by 0.1 eV, or by 0.3 for an early metal's d and 0.7 for a metal's p."}, "notes": ["Our DFT code projects the states on free atoms' orbitals, made orthogonal by Löwdin's method, and our own script averages over energy, so counts and shares are approximate.", "A shell's centre is the mean energy of the middle 80% of its filled states, over all its element's atoms, and its marks are the means around their 10% and 90% points. Its count includes its share of the bonds, so a formally empty shell has one too.", "Energies are from the Fermi level, and states are counted down to −17 eV. A shell may have gaps between its marks, so its centre is a mean and needn't be a level. Weight in a distant band can pull a mark far out, and the centre too.", "Densities of states are of both spins, and are converged to about 5%, except beside narrow peaks and in dips. Those at the Fermi level are averaged over about 0.1 eV, so beside a steep edge they take in its tail.", "The rest of the states lies in shells that aren't named, such as most elements' outer s, or in no orbital, as between the atoms. Most metals' empty p shells aren't projected on, so their neighbours' counts and shares take in part of that weight.", "These states are calculated without spin–orbit coupling, which would split Ta 5d."], "values": {"filled_shells": {"Ta 5d": {"electrons_per_atom": 3.8, "centre_eV": null, "lower_mark_eV": null, "upper_mark_eV": -1.0}, "V 3d": {"electrons_per_atom": 3.8, "centre_eV": -2.86, "lower_mark_eV": -7.1, "upper_mark_eV": -0.4}, "C 2p": {"electrons_per_atom": 3.3, "centre_eV": -4.83, "lower_mark_eV": -6.8, "upper_mark_eV": -3.0}}, "states_at_the_fermi_level_per_eV_per_atom": 0.5, "mean_states_per_eV_per_atom_in_ranges_from_the_fermi_level": {"−1.5 to 0 eV": 0.36, "−0.3 to 0 eV": 0.49, "0 to 0.3 eV": 0.49, "0 to 1.5 eV": 0.53}, "shares_at_the_fermi_level_percent": {"V 3d": 64, "Ta 5d": 25, "C 2p": 8, "the rest": 3}, "states_at_the_fermi_level_per_eV_per_atom_of_its_element": {"Ta 5d": 0.43, "V 3d": 1.12, "C 2p": 0.094}}, "structure": {"cell": {"a": 10.317, "b": 3.064, "c": 5.201, "beta": 106.11}, "sites": [["Ta", "4i", 0.3832, 0, 0.1426], ["V", "4i", 0.1466, 0, 0.3519], ["C", "2a", 0, 0, 0], ["C", "4i", 0.2475, 0, 0.7471]], "relaxed_in": "r²SCAN", "starting_structure": "a calculated one from the Alexandria database"}, "ground_state": {"method": "r²SCAN", "program": "our DFT code", "energy_above_hull_meV_per_atom": 2, "magnetic_order": "none"}, "notes_on_the_results": {"notes": ["Part of Ta 5d lies far down, among the s bands, which pull its lower mark down to −10.2 eV, and can pull its centre too, which comes out at −4.29 eV, so neither is given as a value.", "Within 1.5 eV of the Fermi level the density of states, per eV and atom and averaged over about 0.1 eV, is highest (0.89) at the upper end of that range. Within 1.5 eV of the Fermi level it is lowest (0.20) at −0.95 eV."]}, "run_times": {"this_property": ["Our DFT code, r²SCAN single point with density of states (7 atoms, 1,008 k-points, 6,292-point k-mesh for the density of states): 29 s on 16 vCPUs (AMD EPYC)."]}}